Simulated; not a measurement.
{"material": "amorphous Hf₆₃La₃₂Ta₅ oxide", "family": "amorphous high-κ oxides", "design": {"base": "Hf", "second": "Ta", "second_percent": 5, "third": "La", "third_percent": 32, "fourth": null, "fourth_percent": 0, "nitrogen": 0}, "nominal_atomic_percent": {"Hf": 21.99, "La": 11.17, "O": 65.1, "Ta": 1.75}, "method": "One cell of this glass, which learned potentials quenched from the melt and DFT then relaxed. One cell's values scatter about the glass's. Springs kept the hot anions from pairing. So fast a quench leaves more disorder than a real glass has, and the composition may really crystallise or unmix. VASP then calculated the cells in r²SCAN+rVV10 at one k-point, without spin. A cell counts as relaxed if no force is over 0.15 eV/Å. A learned potential proposes how the ions follow a strain or a field, and directions in which it slides are pinned. That can leave one cell's modulus a fifth too high. The moduli are Voigt's averages, an upper bound. Neighbours are counted within 1.32 times the cation's usual distance to its three nearest anions, and their means are over the cations. The mean bond length averages each kind of bond's median. The formation energy is from the elements' crystals and molecules, whose runs had their own cutoff and k-meshes, with no correction. The electrons' responses are plain r²SCAN's. The spectrum is of independent electrons on a finer mesh, with the empty bands raised by HSE06's shift. Tauc's line is fitted where α is 30,000 to 200,000 per cm, and no gap is given where it ends well below the cells' lowest transitions. The index is at 633 nm, from ε∞ in a finite field, with that spectrum's dispersion.", "check_against_measurements": {"summary": "Against measurements on dense films and bulk glasses of oxides and oxynitrides, this method's mean error, and its root-mean-square error in a change, were: density 1% low and 5% (45 cases); Young's modulus 18% low and 21% (29 cases); index 1% high and 3% (34 cases); dielectric constant κ 3% low and 37% (76 cases); Tauc gap 13% low and 23% (31 cases, and 1 with no value). Over amorphous materials of all sorts, they were 1% high and 2% for 50 bond lengths, and 1% high and 13% for 53 coordination numbers. No formation energy or thermal conductivity was compared.", "properties": {"density": {"bar": "met", "least_change_taken_as_resolved": "12%"}, "Young's modulus": {"bar": "missed, with an error in a change of 21% (23% among films), against a bar of 11% and 64% for predicting no change", "least_change_taken_as_resolved": "26%"}, "refractive index": {"bar": "missed, with an error in a change of 4.1% among films, against a bar of 3.5% and 19% for predicting no change", "least_change_taken_as_resolved": "7%"}, "dielectric constant κ": {"bar": "missed, with an error in a change of 37% (45% among films), against a bar of 15% and 90% for predicting no change", "least_change_taken_as_resolved": "57%"}, "Tauc gap": {"bar": "missed, with an error in a change of 23%, against a bar of 9% and 39% for predicting no change", "least_change_taken_as_resolved": "26%"}, "mean bond length": {"bar": "missed, with an error in a change of 2.7% among films, against a bar of 2% and 22% for predicting no change", "least_change_taken_as_resolved": "4%"}, "mean coordination number": {"bar": "missed, with an error in a change of 13% (15% among films), against a bar of 10% and 69% for predicting no change", "least_change_taken_as_resolved": "17%"}}}, "known_limit": "In the comparison with measurements, five of nine films with much La or Zr had a calculated κ of 1.6 to 1.8 times the measured one, though two of LaLuO₃ had a third too little. So a rise in κ that comes from adding either may not be real.", "atoms_in_the_cell": {"Hf": 22, "La": 12, "O": 67, "Ta": 2}, "density_g_per_cm3": 8.099, "youngs_modulus_gpa": 110.169, "mean_coordination": 6.417, "mean_bond_length_angstrom": 2.23, "formation_energy_ev_per_atom": -3.734, "bulk_modulus_gpa": 100.36, "shear_modulus_gpa": 41.824, "failures": [], "structure_from_the_learned_potential": {"cubic_cell_side_angstrom": 11.32, "positions_angstrom": {"Hf": [[8.99, 10.474, 4.156], [5.818, 1.083, 5.142], [3.562, 6.297, 4.515], [0.155, 1.599, 8.961], [4.684, 7.568, 11.11], [8.444, 1.214, 9.941], [5.683, 3.78, 11.037], [2.482, 4.671, 9.484], [10.187, 5.031, 3.487], [1.793, 7.476, 7.984], [6.311, 8.918, 5.277], [8.67, 4.402, 8.953], [3.23, 1.133, 1.326], [5.476, 5.832, 8.588], [0.8, 8.167, 4.91], [10.208, 8.412, 1.843], [1.836, 6.408, 1.54], [5.834, 9.765, 8.982], [4.291, 3.727, 2.751], [10.347, 0.219, 1.147], [5.812, 1.832, 8.24], [3.977, 3.664, 6.488]], "La": [[6.755, 10.21, 1.072], [10.163, 10.044, 7.722], [9.109, 2.005, 6.273], [9.135, 7.034, 6.432], [3.097, 10.784, 7.009], [0.748, 1.545, 3.737], [7.862, 2.436, 2.556], [3.529, 9.649, 3.188], [11.176, 3.847, 0.381], [7.021, 6.366, 2.575], [0.538, 4.527, 6.462], [1.872, 9.905, 10.584]], "O": [[4.226, 1.655, 6.516], [2.901, 7.949, 0.619], [7.754, 2.664, 8.345], [2.421, 3.77, 7.588], [9.529, 0.82, 8.229], [9.703, 2.917, 9.964], [5.544, 2.357, 3.568], [9.004, 10.04, 1.988], [3.541, 5.636, 2.468], [9.07, 8.222, 0.082], [10.42, 0.403, 10.45], [6.143, 3.253, 6.132], [5.871, 7.621, 9.385], [4.911, 10.661, 4.935], [8.164, 4.566, 4.516], [7.073, 9.602, 3.53], [4.806, 3.692, 8.645], [2.065, 7.486, 3.422], [2.044, 9.728, 5.141], [9.944, 0.762, 3.138], [0.15, 9.869, 1.071], [10.893, 6.317, 4.981], [0.547, 5.107, 2.449], [3.093, 4.239, 4.809], [7.461, 10.678, 9.723], [4.831, 5.598, 6.489], [0.074, 7.186, 0.663], [10.121, 11.267, 5.684], [0.417, 8.327, 9.465], [2.43, 0.651, 10.972], [4.742, 7.882, 4.369], [0.235, 1.808, 1.449], [6.96, 4.969, 9.915], [0.156, 8.248, 6.82], [1.893, 5.14, 0.028], [4.847, 9.545, 10.736], [6.393, 2.014, 10.3], [2.143, 11.294, 2.584], [10.599, 9.008, 3.843], [5.56, 9.174, 7.108], [3.444, 6.363, 8.62], [4.794, 0.152, 8.696], [2.887, 9.054, 8.508], [4.177, 2.955, 0.796], [7.704, 0.879, 4.396], [9.822, 5.531, 10.269], [9.246, 7.819, 8.647], [5.448, 5.152, 4.05], [4.782, 11.243, 1.752], [9.695, 4.803, 7.309], [0.967, 5.749, 8.678], [9.247, 6.796, 2.731], [6.318, 4.221, 1.556], [1.234, 3.051, 9.839], [2.204, 6.824, 6.008], [7.094, 6.951, 5.116], [4.542, 5.463, 10.619], [10.725, 3.409, 4.593], [7.228, 5.56, 7.407], [11.306, 2.389, 7.159], [2.714, 2.53, 2.81], [1.047, 11.242, 8.347], [9.307, 4.04, 1.957], [8.359, 0.997, 0.705], [5.934, 7.849, 1.239], [8.324, 9.272, 5.872], [6.806, 0.762, 6.868]], "Ta": [[10.218, 7.361, 10.213], [6.659, 5.035, 5.586]]}}, "structure_relaxed_by_dft": {"cubic_cell_side_angstrom": 11.295, "positions_angstrom": {"Hf": [[8.955, 10.447, 4.152], [5.8, 1.084, 5.127], [3.543, 6.28, 4.517], [0.196, 1.578, 8.929], [4.66, 7.584, 11.061], [8.439, 1.225, 9.914], [5.66, 3.777, 11.01], [2.482, 4.653, 9.47], [10.16, 5.013, 3.474], [1.778, 7.457, 7.991], [6.291, 8.894, 5.263], [8.658, 4.398, 8.931], [3.199, 1.148, 1.312], [5.467, 5.823, 8.573], [0.809, 8.173, 4.909], [10.166, 8.393, 1.854], [1.836, 6.416, 1.541], [5.847, 9.753, 8.937], [4.271, 3.718, 2.739], [10.324, 0.226, 1.146], [5.809, 1.842, 8.224], [3.968, 3.647, 6.482]], "La": [[6.749, 10.185, 1.04], [10.117, 10.033, 7.718], [9.114, 2.037, 6.249], [9.132, 7.003, 6.405], [3.15, 10.702, 6.976], [0.748, 1.467, 3.783], [7.85, 2.432, 2.551], [3.539, 9.601, 3.122], [11.168, 3.844, 0.383], [6.969, 6.368, 2.575], [0.565, 4.51, 6.428], [1.836, 9.904, 10.567]], "O": [[4.194, 1.632, 6.477], [2.9, 7.992, 0.655], [7.75, 2.658, 8.333], [2.42, 3.771, 7.581], [9.556, 0.858, 8.21], [9.693, 2.917, 9.948], [5.533, 2.362, 3.57], [8.975, 10.024, 2.002], [3.528, 5.623, 2.471], [9.012, 8.213, 0.103], [10.429, 0.393, 10.418], [6.126, 3.219, 6.162], [5.859, 7.621, 9.337], [4.909, 10.626, 4.897], [8.14, 4.511, 4.505], [7.04, 9.556, 3.509], [4.782, 3.69, 8.656], [2.055, 7.469, 3.424], [2.027, 9.755, 5.095], [9.917, 0.756, 3.133], [0.134, 9.843, 1.088], [10.884, 6.302, 4.96], [0.538, 5.13, 2.439], [3.048, 4.244, 4.83], [7.495, 10.659, 9.64], [4.823, 5.574, 6.484], [0.057, 7.175, 0.67], [10.109, 11.247, 5.659], [0.387, 8.318, 9.452], [2.399, 0.682, 10.919], [4.753, 7.837, 4.335], [0.253, 1.799, 1.457], [6.946, 4.945, 9.892], [0.139, 8.242, 6.811], [1.909, 5.155, 0.032], [4.897, 9.554, 10.706], [6.397, 2.012, 10.288], [2.135, 11.236, 2.539], [10.556, 8.973, 3.851], [5.468, 9.179, 7.067], [3.433, 6.346, 8.608], [4.801, 0.157, 8.676], [2.902, 9.008, 8.54], [4.123, 2.973, 0.774], [7.684, 0.864, 4.387], [9.794, 5.513, 10.253], [9.193, 7.787, 8.629], [5.417, 5.118, 4.056], [4.761, 11.233, 1.716], [9.675, 4.731, 7.26], [0.948, 5.735, 8.665], [9.2, 6.775, 2.745], [6.284, 4.21, 1.563], [1.238, 3.056, 9.818], [2.204, 6.846, 6.014], [7.079, 6.92, 5.124], [4.558, 5.492, 10.606], [10.713, 3.377, 4.563], [7.23, 5.529, 7.402], [0.061, 2.351, 7.104], [2.711, 2.5, 2.846], [1.063, 11.183, 8.317], [9.285, 4.03, 1.936], [8.348, 0.982, 0.698], [5.899, 7.846, 1.232], [8.287, 9.253, 5.874], [6.79, 0.748, 6.858]], "Ta": [[10.17, 7.349, 10.204], [6.641, 5.01, 5.582]]}}, "run_times": ["melt and quench on the learned potential PET-MAD-S 1.6 (with VASP's single points, to correct its pressure), 6 runs (97 to 103 atoms): 9,185 to 15,429 s each on 4 vCPUs (AMD EPYC).", "r²SCAN+rVV10 relaxation in VASP, 6 runs (97 to 103 atoms): 393 to 2,112 s each on 16 vCPUs (AMD EPYC, Intel Xeon).", "r²SCAN response to a field in VASP, 4 runs (97 to 103 atoms): 3,181 to 3,769 s each on 16 vCPUs (AMD EPYC).", "r²SCAN+rVV10 force constants in VASP, 4 runs (97 to 103 atoms): 990 to 1,818 s each on 16 vCPUs (AMD EPYC, Intel Xeon).", "r²SCAN+rVV10 elastic constants in VASP, 6 runs (97 to 103 atoms): 1,315 to 5,010 s each on 16 vCPUs (AMD EPYC, Intel Xeon).", "HSE06 levels in VASP, 4 runs (97 to 103 atoms): 567 to 866 s each on 16 vCPUs (AMD EPYC).", "r²SCAN optical spectrum in VASP, 4 runs (97 to 103 atoms): 940 to 1,742 s each on 16 vCPUs (AMD EPYC, Intel Xeon)."]}